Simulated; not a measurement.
{"formula": "Hf2CoNi6", "space_group": "C2/m", "property": "plasma frequency and Fermi velocity", "method": {"name": "r²SCAN", "program": "The DFT code and BoltzTraP2 26.3.1", "known_error": "In our tests on 28 metals, its plasma frequencies missed the measured ones by 13% in the median and were mostly too high, most of all in the magnets Fe and FeSn, at 1.7 and 2.6 times the measured."}, "notes": ["BoltzTraP2 interpolated the bands from 4076 irreducible k-points. The sums over the Fermi surface are at 300 K, without spin–orbit coupling. The plasma frequency is Drude's, unscreened. All electrons are taken to have one mean free path λ, which isn't calculated. Correlations that make electrons heavier are left out.", "These are the figures of the magnetic order that is given, and can change much with that order.", "The remaining notes are on the crystal's structure and ground state.", "r²SCAN puts the magnetic metals Cr, Fe and Co too low in energy beside many of their compounds, so one that has been made can seem unstable, most of all where that element is among its competing phases.", "r²SCAN can give a metal moments that are too large, or that the real one lacks, and can choose the wrong order."], "structure": {"cell": {"a": 4.642, "b": 8.071, "c": 6.234, "beta": 105.58}, "sites": [["Hf", "4i", 0.3975, 0, 0.7282], ["Co", "2a", 0, 0, 0], ["Ni", "4e", 0.25, 0.25, 0], ["Ni", "8j", 0.1226, 0.1653, 0.3448]], "relaxed_in": "r²SCAN", "starting_structure": "a calculated one, made by putting other elements into a structure from the Materials Project or the Crystallography Open Database and relaxing it with the learned potential PET-OMat"}, "values": {"plasma_frequency_eV": 3.41, "rms_fermi_velocity_1e5_m_per_s": 2.71, "resistivity_times_mean_free_path_1e-16_ohm_m2": 12.7, "lowest_plasma_frequency_eV": 3.21, "highest_plasma_frequency_eV": 3.69, "resistivity_times_mean_free_path_along_best_axis_1e-16_ohm_m2": 11.1, "resistivity_times_mean_free_path_along_worst_axis_1e-16_ohm_m2": 14.2, "spin_polarisation_of_current_percent": 11}, "ground_state": {"method": "r²SCAN", "program": "dft", "energy_above_hull_meV_per_atom": 62, "magnetic_order": "ferromagnetic"}, "notes_on_the_results": {"notes": ["The plasma frequency is 3.69 eV at 14° from the normal to the ab plane, 3.31 at 14° from a and 3.21 along b, with a root mean square of 3.41.", "The resistivity times λ is 11.1 × 10⁻¹⁶ Ω m² at 9° from the normal to the ab plane, 13.2 at 9° from a and 14.2 along b, with a harmonic mean of 12.7.", "The mean plasma frequency is 2.54 eV for the majority spin and 2.27 eV for the minority spin, which add in squares. In these sums the two spins have 0.28 and 0.48 states per eV and atom, with root-mean-square velocities of 3.33 and 2.27 × 10⁵ m/s. With one relaxation time, the current's spin polarisation is 11%, in favour of the majority spin."]}, "run_times": {"this_property": ["r²SCAN single point with band energies, 16 runs (9 atoms, 768 k-points, spin-polarised): from 36 s (bands at 196 k-points) to 58 s (bands at 510 k-points) on 16 vCPUs (AMD EPYC), summing to 12 min.", "BoltzTraP2, band interpolation and Boltzmann transport, 3 runs (9 atoms): from 5 s (15 bands, 196 irreducible k-points) to 16 s (16 bands, 1,370 irreducible k-points) on 4 vCPUs (AMD EPYC), summing to 28 s.", "BoltzTraP2, band interpolation and Boltzmann transport (9 atoms, 16 bands, 4,076 irreducible k-points): 36 s on 32 vCPUs (AMD EPYC).", "Together these used 3.6 vCPU-hours."]}}